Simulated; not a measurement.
{"formula": "Li2VO2F", "space_group": "C2/m", "property": "altermagnetism and spin splitting", "method": {"name": "r²SCAN+U (U = 1 eV on V)", "program": "dft", "known_error": "Its classing of a given order agreed with a second analysis for all 137 antiferromagnets in our tests, so it is as sure as the calculated order and structure."}, "notes": ["These values belong to the calculated collinear order, which may well not be the real one, and another order would have others.", "The remaining notes are on the crystal's structure and ground state.", "In our tests on oxides, the gap in r²SCAN with a U missed measured ones by 0.5 eV on average, and was about as often too wide as too narrow.", "r²SCAN+U can choose the wrong magnetic order, or give one to a crystal that really has none.", "With a U, an order of the d orbitals can distort a crystal far more than it really does."], "caution": "The crystal's structure or ground state is in some doubt; see the notes after the results.", "values": {"is_altermagnet": false, "largest_spin_moment_within_a_sphere_μB": 1.47}, "structure": {"cell": {"a": 5.044, "b": 2.892, "c": 7.137, "beta": 90.6}, "sites": [["Li", "4i", 0.3323, 0, 0.3408], ["V", "2a", 0, 0, 0], ["O", "4i", 0.3382, 0, 0.8419], ["F", "2c", 0, 0, 0.5]], "relaxed_in": "r²SCAN+U (U = 1 eV on V)", "starting_structure": "a calculated one from the Materials Project"}, "ground_state": {"method": "r²SCAN+U", "program": "dft", "energy_above_hull_meV_per_atom": 4, "magnetic_order": "antiferromagnetic", "kind_of_order_is_decided_in_this_method": false}, "notes_on_the_results": {"notes": ["In the calculated order, spins are parallel out to 2.89 Å, and opposed in all of the V–V pairs at 2.91 Å. The real crystal's pattern can be another.", "It isn't an altermagnet, since a translation takes one spin's atoms to the other's, which makes the two spins' bands the same at every k-point. None of the orders that were searched is one.", "The remaining notes are on the crystal's structure and ground state.", "The crystal's structure is within 0.1 Å of space group P-3m1.", "The crystal's relaxation began in space group P-3m1 with 6 atoms in the primitive cell, and didn't keep that symmetry.", "The magnetic order is undecided, since the states that were compared may fill their orbitals differently."]}}